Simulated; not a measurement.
{"material": "amorphous Al₆₄Sr₂₇Si₉ oxide", "nominal_atomic_percent": {"Al": 26.56, "O": 58.51, "Si": 3.73, "Sr": 11.2}, "how_its_cells_were_made": "The learned potential PET-MAD-S 1.6 cooled 6 melts of about 98 atoms (starting temperature 3200 to 4000 K) at 71 to 87 K/ps, with its pressure corrected to DFT's, to 45% of their starting temperature, and then to 300 K in a few ps. VASP, in r²SCAN+rVV10 without spin, then relaxed each glass's atoms and volume at 0 K. Springs kept the hot anions from pairing. So fast a quench leaves more disorder than a real glass has, and the composition may really crystallise or unmix.", "cells": 6, "density": {"method": "The volume that VASP's r²SCAN+rVV10 gave after the learned potential's quench.", "known_error": "It was 4% from the measured density (root mean square) in 45 oxide glasses and dense films.", "g_per_cm3": 3.38}, "thermal_conductivity": {"method": "Calculated by the harmonic theory of Allen and Feldman, in r²SCAN+rVV10 without spin, by our plane-wave PAW DFT code. That relaxed each cell's atoms again at its volume, to 0.003 eV/Å, and found its force constants by perturbation theory, at 500 eV and Γ. They were interpolated to 4×4×4 wavevectors, with the long-ranged forces of the Born charges. A mode's diffusivity sums its couplings to the others by the heat flux, and we gave that sum's delta function a Gaussian's standard deviation of 1.3 meV, which is four spacings of the lower half of the modes. The modes have Bose–Einstein statistics, and the structure is frozen at every temperature. Anharmonicity, the long free paths of sound waves, any electrons' heat and a film's interfaces are left out.", "known_error": "It usually reads low, and it failed its check on films. For about 55 bulk oxide glasses at room temperature, it gave a median 0.8 of the measured value, and 0.65 to 1.1 for eight in ten. About a quarter of those were measured as diffusivities, which we multiplied by our own heat capacities. For 19 oxide and nitride films the median was 0.8 too, but that range was 0.5 to 1.6, and it predicted the changes between one laboratory's films no better than assuming none. In–Zn and In–Ga–Zn oxides read 0.45 to 0.75, and no oxide of Hf or Zr could be checked. Other temperatures are nearly unchecked, and the cold values can be much lower still, as Si₃N₄'s was at 100 K.", "numerical_tests": "In tests on three to fourteen oxide cells each, other k-points, a higher cutoff or HSE06 moved the value at 300 K by under 2%. Twice the atoms moved Al₂O₃'s by 2%, and SiO₂'s by −1 ± 8%. VASP's force constants, with our own sum, agreed within 3% in two cells.", "cautions": ["Some of these results are doubtful; see the notes after them."], "at_300_k_w_per_m_k": 0.872, "its_standard_error_over_the_cells": 0.01, "by_cell_at_300_k_w_per_m_k": {"1": 0.885, "2": 0.854, "3": 0.869, "4": 0.88, "5": 0.914, "6": 0.831}, "thermal_diffusivity_at_300_k_mm2_per_s": 0.416, "by_temperature_w_per_m_k": {"100 K": 0.418, "150 K": 0.593, "200 K": 0.718, "250 K": 0.807, "300 K": 0.872, "400 K": 0.955, "500 K": 1.0, "600 K": 1.03}, "notes_on_the_results": {"cautions": ["In cells 4, 5 and 6, some interpolated modes away from Γ are imaginary, and are left out."]}}, "minimum_thermal_conductivity": {"method": "Cahill and Pohl's formula, for comparison, with the speeds of sound from Voigt's averages of VASP's r²SCAN+rVV10 elastic constants. For those a learned potential proposed how the ions follow a strain.", "known_error": "For about 75 oxides and nitrides, the value at 300 K was a median 1.0 times the measured one, and 0.7 to 1.6 for eight in ten. Such cells' Young's moduli average about a fifth under the measured ones, so the speeds are probably a tenth low.", "longitudinal_and_transverse_speeds_km_per_s": [5.88, 3.23], "at_300_k_w_per_m_k": 1.0, "at_high_temperature_w_per_m_k": 1.2}, "thermodynamics": {"method": "Our harmonic sums over the same r²SCAN+rVV10 modes of our DFT code, at constant volume.", "known_error": "They weren't checked against measurements. They leave out anharmonicity, expansion, the glass transition and the configurational entropy.", "heat_capacity_j_per_g_k": {"100 K": 0.241, "150 K": 0.367, "200 K": 0.471, "250 K": 0.555, "300 K": 0.621, "400 K": 0.714, "500 K": 0.771, "600 K": 0.808}, "vibrational_entropy_at_300_k_j_per_k_and_mole_of_atoms": 17.2, "zero_point_energy_mev_per_atom": 82.8}, "vibrations": {"method": "Our sums over the same harmonic r²SCAN+rVV10 modes and Allen–Feldman diffusivities of our DFT code, with the cells pooled. A participation ratio is 1 where all atoms share a mode's energy equally.", "known_error": "They weren't checked against measurements. In four cells of various glasses, VASP's wavenumbers agreed within about 5 cm⁻¹ (root mean square). So small a cell describes the lowest band poorly, and overstates a localised mode's participation ratio.", "columns": ["per cent of the modes", "their mean diffusivity in mm²/s", "per cent of the conductivity at 300 K", "their mean participation ratio at Γ", "per cent of the infrared intensity at Γ, by the Born charges of every cell"], "by_wavenumber_per_cm": {"0 to 100": [7.6, 0.626, 16.6, 0.16, 1.2], "100 to 200": [15.5, 0.493, 25.7, 0.34, 4.3], "200 to 300": [14.6, 0.467, 21.3, 0.48, 5.0], "300 to 400": [13.5, 0.436, 16.5, 0.45, 8.8], "400 to 500": [10.3, 0.336, 8.5, 0.4, 8.2], "500 to 600": [8.0, 0.242, 3.9, 0.33, 7.6], "600 to 700": [8.8, 0.24, 3.5, 0.29, 15.9], "700 to 800": [7.7, 0.19, 1.9, 0.2, 18.0], "800 to 900": [6.7, 0.16, 1.1, 0.14, 16.5], "900 to 1000": [5.3, 0.165, 0.7, 0.12, 8.7], "1000 to 1100": [1.7, 0.124, 0.1, 0.05, 4.5], "1100 to 1200": [0.4, 0.044, 0.0, 0.02, 1.3]}}, "dielectric_response": {"method": "Perturbation theory in r²SCAN+rVV10 by our DFT code, on a shifted 2×2×2 mesh, with the ions' part from the harmonic modes at Γ. One soft mode can dominate that part in a cell, so these are medians over every cell.", "known_error": "These weren't themselves checked against measurements. In 356 oxide cells both constants were a median 2% above those of a method in VASP, whose static constant erred by about 25% against measured oxides. That one was 1.6 to 1.8 times too high for five of nine films with much La or Zr, and only 0.4 to 0.6 of the four highest measured constants, those of Nb₂O₅, SrTa₂O₆, LaLuO₃ and a bismuth borate.", "electronic_dielectric_constant": 2.73, "static_dielectric_constant": 9.01, "mean_born_charges_e": {"Al": 2.57, "O": -1.82, "Si": 3.01, "Sr": 2.42}}, "run_times": ["r²SCAN+rVV10 relaxation, perturbation theory with a field and Allen–Feldman sums in our DFT code, 6 runs (96 to 99 atoms): 363 to 498 s each on 16 vCPUs (AMD EPYC)."]}